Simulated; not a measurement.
{"formula": "SrMgSi", "space_group": "P6_3/mmc", "property": "orbital make-up of the electronic states", "method": {"name": "r²SCAN, with Löwdin's projections of the states", "program": "our DFT code", "known_error": "In our tests on 61 crystals, our DFT code and VASP agreed within 0.05 eV on a centre and 1 point on a share nine times in ten, but another choice of orbitals often changes a share by 10 to 60% of itself, and typically moves a centre by 0.1 eV, or by 0.3 for an early metal's d and 0.7 for a metal's p."}, "notes": ["Our DFT code projects the states on free atoms' orbitals, made orthogonal by Löwdin's method, and our own script averages over energy, so counts and shares are approximate.", "A shell's centre is the mean energy of the middle 80% of its filled states, over all its element's atoms, and its marks are the means around their 10% and 90% points. Its count includes its share of the bonds, so a formally empty shell has one too.", "Energies are from the valence-band top, and states are counted down to −17 eV. A shell may have gaps between its marks, so its centre is a mean and needn't be a level. Weight in a distant band can pull a mark far out, and the centre too.", "The shares of the highest filled and the lowest empty state are means over any states that are degenerate with them. Those within 0.3 eV can differ, since a flatter band nearby can outweigh that state.", "The rest of the states lies in shells that aren't named, such as most elements' outer s, or in no orbital, as between the atoms. Most metals' empty p shells aren't projected on, so their neighbours' counts and shares take in part of that weight.", "The empty d shell of Sr is projected on for the shares, and not for the counts.", "The d shell of Sr is wide enough to take in part of the neighbours' states, so its weight in the filled states can be too high."], "caution": "The crystal's structure or ground state is in some doubt; see the notes after the results.", "values": {"filled_shells": {"Si 3p": {"electrons_per_atom": 4.4, "centre_eV": -1.74, "lower_mark_eV": -3.4, "upper_mark_eV": -0.8}}, "shares_within_0.3_eV_of_the_valence_band_top_percent": {"Si 3p": 85, "Sr 4d": 10, "the rest": 6}, "shares_within_0.3_eV_of_the_conduction_band_bottom_percent": {"Sr 4d": 69, "Si 3p": 9, "the rest": 22}, "shares_of_the_highest_filled_state_percent": {"Si 3p": 93, "the rest": 7}, "shares_of_the_lowest_empty_state_percent": {"Sr 4d": 70, "Si 3p": 5, "the rest": 26}}, "structure": {"cell": {"a": 4.623, "c": 8.689}, "sites": [["Sr", "2a", 0, 0, 0], ["Mg", "2c", "1/3", "2/3", 0.25], ["Si", "2d", "1/3", "2/3", 0.75]], "relaxed_in": "r²SCAN", "starting_structure": "a calculated one from the Open Quantum Materials Database"}, "ground_state": {"method": "r²SCAN", "program": "our DFT code", "energy_above_hull_meV_per_atom": 74, "magnetic_order": "none"}, "notes_on_the_results": {"notes": ["The remaining notes are on the crystal's structure and ground state.", "The crystal lies 74 meV per atom above another structure of this formula, one built by analogy with a form of BaMgSi, in space group P4/nmm.", "Another structure of this formula, one from the Materials Project in space group Pnma, lies 62 meV per atom below the crystal.", "In r²SCAN, a gap as narrow as this crystal's is often half the real one, or less."]}, "run_times": {"this_property": ["Our DFT code, r²SCAN single point with density of states, 2 runs (6 atoms, 196 k-points, 1,372-point k-mesh for the density of states): 21 s each on 4 vCPUs (Intel Xeon).", "Of these, the runs added for the analysis of the shells (methods run: r²SCAN) used 84 vCPU-seconds.", "Of these, the runs added for the analysis of the band edges (methods run: r²SCAN) used 84 vCPU-seconds.", "A calculation may also rest on runs that weren't added for it."]}}